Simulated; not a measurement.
{"formula": "SiO2", "space_group": "P4_12_12", "property": "shifts of the vibrations at Γ with pressure", "method": {"name": "harmonic modes at Γ, from force constants by perturbation theory in r²SCAN, in cells with 2% less and more volume, with the shape and atoms relaxed", "program": "The DFT code, with our own scripts for the modes and their slopes", "known_error": "In our tests on 14 insulators without moments, half of 62 measured slopes, all under 10 cm⁻¹ per GPa, were met within 0.4, and nine in ten within 1.1."}, "notes": ["A Grüneisen parameter is −d ln ν/d ln V, and a slope is that times the frequency over the bulk modulus, both at zero pressure and 0 K.", "Under 50 cm⁻¹ neither a Grüneisen parameter nor a slope counts as a value, since a small error in the forces can change them much.", "In our tests, two codes' Grüneisen parameters differed by up to 0.15 for lines above 170 cm⁻¹, and mostly by up to 0.4 for those from 90 to 150, and none under 90 was compared. For a line near 90 cm⁻¹ that pressure softens fast, they were −5.9 and −4.4.", "Polar modes are taken at their transverse frequencies.", "The remaining notes are on the crystal's structure and ground state.", "A real form can lie above another if it is made at high pressure or temperature. DFT can also misrank two forms, as r²SCAN puts rutile above anatase, and hcp Co above bcc.", "The gap in r²SCAN is typically 20 to 30% too narrow, by our tests."], "caution": "The crystal's structure or ground state is in some doubt; see the notes after the results.", "values": {"highest_mode_slope_cm-1_per_GPa": -15.4, "highest_mode_gruneisen_parameter": -0.19, "least_gruneisen_parameter_of_modes_from_50_cm-1": -0.24, "modes": [{"frequency_cm-1": 49, "symmetry": "B1", "allowed_in": "Raman", "gruneisen_parameter": null, "slope_cm-1_per_GPa": null, "kinetic_energy_and_motion": "O 98%"}, {"frequency_cm-1": 120, "symmetry": "B1", "allowed_in": "Raman", "gruneisen_parameter": 2.0, "slope_cm-1_per_GPa": 16.2, "kinetic_energy_and_motion": "O 66%, Si 34%"}, {"frequency_cm-1": 152, "symmetry": "E", "allowed_in": "Raman and infrared", "gruneisen_parameter": 2.1, "slope_cm-1_per_GPa": 21.8, "kinetic_energy_and_motion": "O 87%"}, {"frequency_cm-1": 229, "symmetry": "A1", "allowed_in": "Raman", "gruneisen_parameter": 1.44, "slope_cm-1_per_GPa": 22.2, "kinetic_energy_and_motion": "Si 51%, O 49%"}, {"frequency_cm-1": 273, "symmetry": "E", "allowed_in": "Raman and infrared", "gruneisen_parameter": 0.08, "slope_cm-1_per_GPa": 1.6, "kinetic_energy_and_motion": "O 100%"}, {"frequency_cm-1": 283, "symmetry": "B2", "allowed_in": "Raman", "gruneisen_parameter": -0.14, "slope_cm-1_per_GPa": -2.7, "kinetic_energy_and_motion": "O 91%"}, {"frequency_cm-1": 293, "symmetry": "A2", "allowed_in": "infrared", "gruneisen_parameter": -0.17, "slope_cm-1_per_GPa": -3.4, "kinetic_energy_and_motion": "O 85%, Si 15%"}, {"frequency_cm-1": 366, "symmetry": "A1", "allowed_in": "Raman", "gruneisen_parameter": -0.03, "slope_cm-1_per_GPa": -0.8, "kinetic_energy_and_motion": "O 98%"}, {"frequency_cm-1": 378, "symmetry": "B1", "allowed_in": "Raman", "gruneisen_parameter": 0.32, "slope_cm-1_per_GPa": 8.3, "kinetic_energy_and_motion": "Si 52%, O 48%"}, {"frequency_cm-1": 382, "symmetry": "E", "allowed_in": "Raman and infrared", "gruneisen_parameter": 0.44, "slope_cm-1_per_GPa": 11.4, "kinetic_energy_and_motion": "O 78%, Si 22%"}, {"frequency_cm-1": 420, "symmetry": "A1", "allowed_in": "Raman", "gruneisen_parameter": 1.18, "slope_cm-1_per_GPa": 33.5, "kinetic_energy_and_motion": "O 76%, Si 24%"}, {"frequency_cm-1": 445, "symmetry": "B2", "allowed_in": "Raman", "gruneisen_parameter": 0.6, "slope_cm-1_per_GPa": 17.9, "kinetic_energy_and_motion": "O 95%"}, {"frequency_cm-1": 470, "symmetry": "E", "allowed_in": "Raman and infrared", "gruneisen_parameter": 0.38, "slope_cm-1_per_GPa": 12.1, "kinetic_energy_and_motion": "O 71%, Si 29%"}, {"frequency_cm-1": 495, "symmetry": "A2", "allowed_in": "infrared", "gruneisen_parameter": 0.43, "slope_cm-1_per_GPa": 14.4, "kinetic_energy_and_motion": "O 69%, Si 31%"}, {"frequency_cm-1": 617, "symmetry": "E", "allowed_in": "Raman and infrared", "gruneisen_parameter": 0.31, "slope_cm-1_per_GPa": 12.7, "kinetic_energy_and_motion": "Si 62%, O 38%"}, {"frequency_cm-1": 782, "symmetry": "B1", "allowed_in": "Raman", "gruneisen_parameter": 0.25, "slope_cm-1_per_GPa": 13.2, "kinetic_energy_and_motion": "Si 89%; stretches Si–O"}, {"frequency_cm-1": 786, "symmetry": "B2", "allowed_in": "Raman", "gruneisen_parameter": 0.18, "slope_cm-1_per_GPa": 9.6, "kinetic_energy_and_motion": "Si 85%"}, {"frequency_cm-1": 787, "symmetry": "A2", "allowed_in": "infrared", "gruneisen_parameter": 0.19, "slope_cm-1_per_GPa": 10.1, "kinetic_energy_and_motion": "Si 83%, O 17%"}, {"frequency_cm-1": 793, "symmetry": "E", "allowed_in": "Raman and infrared", "gruneisen_parameter": 0.32, "slope_cm-1_per_GPa": 17.2, "kinetic_energy_and_motion": "Si 82%, O 18%; stretches Si–O"}, {"frequency_cm-1": 1081, "symmetry": "A1", "allowed_in": "Raman", "gruneisen_parameter": -0.12, "slope_cm-1_per_GPa": -9.0, "kinetic_energy_and_motion": "O 77%, Si 23%; stretches Si–O"}, {"frequency_cm-1": 1084, "symmetry": "E", "allowed_in": "Raman and infrared", "gruneisen_parameter": -0.11, "slope_cm-1_per_GPa": -8.3, "kinetic_energy_and_motion": "O 77%, Si 23%; stretches Si–O"}, {"frequency_cm-1": 1085, "symmetry": "B1", "allowed_in": "Raman", "gruneisen_parameter": -0.11, "slope_cm-1_per_GPa": -8.3, "kinetic_energy_and_motion": "O 77%, Si 23%; stretches Si–O"}, {"frequency_cm-1": 1088, "symmetry": "A2", "allowed_in": "infrared", "gruneisen_parameter": -0.08, "slope_cm-1_per_GPa": -5.7, "kinetic_energy_and_motion": "O 76%, Si 24%; stretches Si–O"}, {"frequency_cm-1": 1134, "symmetry": "B2", "allowed_in": "Raman", "gruneisen_parameter": -0.24, "slope_cm-1_per_GPa": -18.4, "kinetic_energy_and_motion": "O 100%; stretches Si–O"}, {"frequency_cm-1": 1199, "symmetry": "E", "allowed_in": "Raman and infrared", "gruneisen_parameter": -0.19, "slope_cm-1_per_GPa": -15.4, "kinetic_energy_and_motion": "O 78%, Si 22%; stretches Si–O"}], "bulk_modulus_GPa": 15, "percent_change_of_axes_for_1_percent_of_volume": {"a": 0.29, "c": 0.41}}, "measured": ["The measured highest infrared-active phonon that isn't an LO mode is 1196 cm⁻¹, by infrared spectroscopy, on a powder (quoted by Coh and Vanderbilt, arXiv:0806.3737, 2008).", "A measured frequency includes anharmonicity, which a harmonic one leaves out, and a mode that the measurement doesn't see can lie higher.", "Measured: bulk modulus 11.5 GPa (α-cristobalite (cristobalite I)).", "Measured: bulk modulus 16.4 GPa (α-cristobalite, 298 K, adiabatic, Voigt-Reuss-Hill average).", "Measured: bulk modulus 16.4 GPa (single crystal, Brillouin scattering)."], "structure": {"cell": {"a": 4.982, "c": 6.921}, "sites": [["Si", "4a", 0.1979, 0.1979, 0], ["O", "8b", 0.1086, 0.7617, 0.4311]], "relaxed_in": "r²SCAN", "starting_structure": "a calculated one from the Materials Project"}, "ground_state": {"method": "r²SCAN", "program": "dft", "energy_above_hull_meV_per_atom": 7, "magnetic_order": "none"}, "notes_on_the_results": {"notes": ["The line at 49 cm⁻¹ moves too unevenly on the two sides to have a single slope. Squeezing and stretching give Grüneisen parameters of 6.95 and 3.75. Any other figure for such a line is the mean of the two sides', and counts as no value.", "A separate calculation of its harmonic spectrum, by frozen waves, found no imaginary mode at its own wavevectors.", "The remaining notes are on the crystal's structure and ground state.", "The crystal's relaxation began in space group P2_12_12_1 with 24 atoms in the primitive cell, and ended within 0.03 Å of the higher symmetry of space group P4_12_12.", "The crystal lies 7 meV per atom above another structure of this formula, a measured one (COD 9005017) in space group P3_221."]}, "run_times": {"this_property": ["r²SCAN relaxation in a fixed cell, 5 runs (12 atoms, 216 k-points): from 7 s (3 steps) to 14 s (5 steps) on 16 vCPUs (AMD EPYC), summing to 45 s.", "r²SCAN DFPT Γ-point phonons with their ground state, 3 runs (12 atoms, 64 k-points): 10 to 20 s each on 16 vCPUs, summing to 49 s.", "Together these used 25 vCPU-minutes."]}}